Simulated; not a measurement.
{"formula": "Sr4O(SeO3)Se2", "space_group": "Pm", "property": "lattice thermal conductivity", "of": {"temperature_K": 300}, "method": {"name": "harmonic phonons by finite displacements in r²SCAN", "program": "Our DFT code for the forces and phonopy 4.13 for the interpolation, with our own scripts for the force constants and sums", "known_error": "In our tests of r²SCAN, 11 of 136 crystals with a measured structure had an imaginary mode, and in 7 crystals whose lowest mode was at 20i to 73i cm⁻¹, VASP's lay within 9 cm⁻¹ of it."}, "notes": ["Wavevectors q are in the reciprocal axes of the conventional cell.", "The remaining notes are on the crystal's structure and ground state.", "The gap in r²SCAN is typically 20 to 30% too narrow, by our tests."], "caution": "Some of these results are doubtful; see the notes after them.", "values": {"conductivity_W_per_m_K": null}, "structure": {"cell": {"a": 4.202, "b": 9.215, "c": 6.625, "beta": 108.35}, "sites": [["Sr", "1a", 0, 0, 0], ["Sr", "1b", 0.0506, 0.5, 0.0975], ["Sr", "2c", 0.7482, 0.2758, 0.4988], ["O", "1a", 0.8819, 0, 0.5886], ["O", "1b", 0.6701, 0.5, 0.332], ["O", "2c", 0.1809, 0.1422, 0.3557], ["Se", "1a", 0.2561, 0, 0.5379], ["Se", "2c", 0.4516, 0.2586, 0.8931]], "relaxed_in": "r²SCAN", "starting_structure": "a calculated one from the Alexandria database"}, "ground_state": {"method": "r²SCAN", "program": "our DFT code", "energy_above_hull_meV_per_atom": 116, "magnetic_order": "none"}, "notes_on_the_results": {"notes": ["No conductivity was calculated, since the Boltzmann equation needs every phonon to be real.", "There are imaginary modes at 1 of the 8 wavevectors that were calculated. The lowest calculated mode is 20i cm⁻¹ at q = (0, 0, 1/2). It has 69% of its kinetic energy on Sr and 26% on Se. Sr moves furthest. So the crystal would probably distort at 0 K, unless zero-point motion prevents it. Heat can make such a structure stable, which harmonic phonons can't show."]}, "run_times": {"this_property": ["Our DFT code, r²SCAN single point, 39 runs (11 atoms, 96 k-points): 33 to 50 s each on 4 vCPUs (Intel Xeon), summing to 25 min.", "Our DFT code, r²SCAN single point, 129 runs (22 atoms, 48 k-points): 10 to 75 s each on 16 vCPUs, summing to 59 min.", "Our DFT code, r²SCAN DFPT permittivity and Born charges with their ground state (11 atoms, 60 k-points, further k-points of its own for the field's response): 30 s on 16 vCPUs (Intel Xeon).", "phonopy, phonon spectrum and thermal properties from given force constants (11 atoms): 3 s on 4 vCPUs (AMD EPYC).", "phonopy, phonon density of states from given force constants (11 atoms): 2 s on 4 vCPUs (AMD EPYC).", "Together these used 17 vCPU-hours."]}}